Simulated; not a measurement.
{"formula": "Zr5O2N5", "space_group": "Cm", "property": "electric field gradients and quadrupole couplings", "method": {"name": "r²SCAN", "program": "dft", "known_error": "In our tests on 74 crystals, 83 quadrupole couplings of various elements lay typically 10% from the measured ones, and within 25% four times in five, though small ones can be far off."}, "notes": ["The gradients are for atoms at rest. Vzz is the tensor's principal value of largest size. A coupling is the size of eQVzz/h, for the isotope's tabulated quadrupole moment Q (Stone, IAEA, INDC(NDS)-0833, 2021). A site's number counts its element's sites in the structure's order."], "caution": "Some of these results are doubtful; see the notes after them.", "values": {"sites": {"Zr1": {"Vzz_1e21_V_per_m2": -11.6, "asymmetry": 0.7, "isotope": "91Zr", "quadrupole_coupling_size_MHz": 49.2, "highest_NQR_line_MHz": 13.7}, "Zr2": {"Vzz_1e21_V_per_m2": -9.3, "asymmetry": 0.58, "isotope": "91Zr", "quadrupole_coupling_size_MHz": 39.6, "highest_NQR_line_MHz": 11.2}, "Zr3": {"Vzz_1e21_V_per_m2": 8.46, "asymmetry": 0.13, "isotope": "91Zr", "quadrupole_coupling_size_MHz": 36.0, "highest_NQR_line_MHz": 10.8}, "Zr4": {"Vzz_1e21_V_per_m2": 7.2, "asymmetry": 0.22, "isotope": "91Zr", "quadrupole_coupling_size_MHz": 30.7, "highest_NQR_line_MHz": 9.11}, "Zr5": {"Vzz_1e21_V_per_m2": -7.99, "asymmetry": 0.28, "isotope": "91Zr", "quadrupole_coupling_size_MHz": 34.0, "highest_NQR_line_MHz": 10.1}, "Zr6": {"Vzz_1e21_V_per_m2": 8.14, "asymmetry": 0.47, "isotope": "91Zr", "quadrupole_coupling_size_MHz": 34.7, "highest_NQR_line_MHz": 9.99}, "Zr7": {"Vzz_1e21_V_per_m2": 4.05, "asymmetry": 0.45, "isotope": "91Zr", "quadrupole_coupling_size_MHz": 17.2, "highest_NQR_line_MHz": 4.98}, "Zr8": {"Vzz_1e21_V_per_m2": 6.96, "asymmetry": 0.17, "isotope": "91Zr", "quadrupole_coupling_size_MHz": 29.6, "highest_NQR_line_MHz": 8.84}, "Zr9": {"Vzz_1e21_V_per_m2": -8.58, "asymmetry": 0.36, "isotope": "91Zr", "quadrupole_coupling_size_MHz": 36.5, "highest_NQR_line_MHz": 10.7}, "Zr10": {"Vzz_1e21_V_per_m2": 12.9, "asymmetry": 0.52, "isotope": "91Zr", "quadrupole_coupling_size_MHz": 55.0, "highest_NQR_line_MHz": 15.7}, "O1": {"Vzz_1e21_V_per_m2": -2.43, "asymmetry": 0.38, "isotope": "17O", "quadrupole_coupling_size_MHz": 1.51, "highest_NQR_line_MHz": 0.44}, "O2": {"Vzz_1e21_V_per_m2": -2.58, "asymmetry": 0.39, "isotope": "17O", "quadrupole_coupling_size_MHz": 1.6, "highest_NQR_line_MHz": 0.466}, "O3": {"Vzz_1e21_V_per_m2": -2.37, "asymmetry": 0.07, "isotope": "17O", "quadrupole_coupling_size_MHz": 1.46, "highest_NQR_line_MHz": 0.439}, "O4": {"Vzz_1e21_V_per_m2": -2.78, "asymmetry": 0.13, "isotope": "17O", "quadrupole_coupling_size_MHz": 1.72, "highest_NQR_line_MHz": 0.514}, "N1": {"Vzz_1e21_V_per_m2": -1.51, "asymmetry": 0.11, "Vzz_axis": "towards a neighbouring Zr", "isotope": "14N", "quadrupole_coupling_size_MHz": 0.748, "highest_NQR_line_MHz": 0.582}, "N2": {"Vzz_1e21_V_per_m2": -1.28, "asymmetry": 0.38, "Vzz_axis": "at 26° to its shortest bond (to Zr)", "isotope": "14N", "quadrupole_coupling_size_MHz": 0.633, "highest_NQR_line_MHz": 0.535}, "N3": {"Vzz_1e21_V_per_m2": -2.51, "asymmetry": 0.11, "Vzz_axis": "at 17° to its shortest bond (to Zr)", "isotope": "14N", "quadrupole_coupling_size_MHz": 1.24, "highest_NQR_line_MHz": 0.965}, "N4": {"Vzz_1e21_V_per_m2": -1.35, "asymmetry": 0.15, "Vzz_axis": "at 15° to its shortest bond (to Zr)", "isotope": "14N", "quadrupole_coupling_size_MHz": 0.666, "highest_NQR_line_MHz": 0.524}, "N5": {"Vzz_1e21_V_per_m2": -0.76, "asymmetry": 0.46, "Vzz_axis": "at 67° to its shortest bond (to Zr)", "isotope": "14N", "quadrupole_coupling_size_MHz": 0.374, "highest_NQR_line_MHz": 0.324}, "N6": {"Vzz_1e21_V_per_m2": 0.27, "asymmetry": 0.44, "Vzz_axis": "at 62° to its shortest bond (to Zr)", "isotope": "14N", "quadrupole_coupling_size_MHz": 0.135, "highest_NQR_line_MHz": 0.116}, "N7": {"Vzz_1e21_V_per_m2": -0.39, "asymmetry": 0.43, "Vzz_axis": "at 82° to its shortest bond (to Zr)", "isotope": "14N", "quadrupole_coupling_size_MHz": 0.193, "highest_NQR_line_MHz": 0.166}, "N8": {"Vzz_1e21_V_per_m2": 2.95, "asymmetry": 0.04, "Vzz_axis": "at 87° to its shortest bond (to Zr)", "isotope": "14N", "quadrupole_coupling_size_MHz": 1.46, "highest_NQR_line_MHz": 1.11}, "N9": {"Vzz_1e21_V_per_m2": 2.86, "asymmetry": 0.0, "Vzz_axis": "at 85° to its shortest bond (to Zr)", "isotope": "14N", "quadrupole_coupling_size_MHz": 1.41, "highest_NQR_line_MHz": 1.06}, "N10": {"Vzz_1e21_V_per_m2": 0.48, "asymmetry": 0.92, "Vzz_axis": "at 53° to its shortest bond (to Zr)", "isotope": "14N", "quadrupole_coupling_size_MHz": 0.239, "highest_NQR_line_MHz": 0.234}}}, "structure": {"cell": {"a": 10.487, "b": 3.098, "c": 18.397, "beta": 105.9}, "sites": [["Zr", "2a", 0, 0, 0], ["Zr", "2a", 0.0016, 0, 0.5051], ["Zr", "2a", 0.1839, 0, 0.3896], ["Zr", "2a", 0.1929, 0, 0.8907], ["Zr", "2a", 0.2908, 0, 0.1031], ["Zr", "2a", 0.3009, 0, 0.601], ["Zr", "2a", 0.4065, 0, 0.3099], ["Zr", "2a", 0.4172, 0, 0.8124], ["Zr", "2a", 0.5989, 0, 0.6952], ["Zr", "2a", 0.6076, 0, 0.2023], ["O", "2a", 0.2577, 0, 0.7082], ["O", "2a", 0.3457, 0, 0.4954], ["O", "2a", 0.3485, 0, 0.9968], ["O", "2a", 0.9543, 0, 0.1258], ["N", "2a", 0.0359, 0, 0.2778], ["N", "2a", 0.0423, 0, 0.7785], ["N", "2a", 0.2522, 0, 0.2068], ["N", "2a", 0.5679, 0, 0.9239], ["N", "2a", 0.564, 0, 0.4263], ["N", "2a", 0.6401, 0, 0.0723], ["N", "2a", 0.6436, 0, 0.5753], ["N", "2a", 0.7985, 0, 0.3521], ["N", "2a", 0.8111, 0, 0.8558], ["N", "2a", 0.9571, 0, 0.6283]], "relaxed_in": "r²SCAN", "starting_structure": "a calculated one from the Materials Project"}, "ground_state": {"method": "r²SCAN", "program": "dft", "energy_above_hull_meV_per_atom": 64, "magnetic_order": "none"}, "notes_on_the_results": {"notes": ["By Löwdin's projections, N3's p orbital along the axis of Vzz holds 1.47 electrons, and the two across it 1.39 each on average; N8's p orbital along the axis of Vzz holds 1.38 electrons, and the two across it 1.44 each on average; N9's p orbital along the axis of Vzz holds 1.38 electrons, and the two across it 1.44 each on average. These counts move charge from anions to cations, so they compare only between sites with like neighbours, and to about 0.03 electron. In our tests an imbalance of under 0.2 electron followed the gradient poorly.", "At Zr1, Zr2, Zr3, Zr4, Zr5, Zr6, Zr7, Zr8, Zr9, Zr10, O1, O2, O3 and O4, a coarser mesh of k-points may change the gradient by up to a quarter, or by 0.04 × 10²¹ V/m² where it is small.", "Where the asymmetry is near 1, Vzz's sign and axis say little.", "The remaining notes are on the crystal's structure and ground state.", "Another structure of this formula, one from the Materials Project in space group C2/m, lies 7 meV per atom below the crystal."]}, "run_times": {"this_property": ["r²SCAN single point with electric field gradients, 2 runs (24 atoms): 31 s (400 k-points) and 33 s (720 k-points) on 16 vCPUs (AMD EPYC).", "r²SCAN single point (24 atoms, 400 k-points): 54 s on 16 vCPUs (AMD EPYC).", "Together these used 31 vCPU-minutes."]}}